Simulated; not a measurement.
{"formula": "MnNi9Cu2", "space_group": "P4/mmm", "property": "relaxed structure and formation energy", "method": {"name": "r²SCAN", "program": "dft", "known_error": "On magnetic metals in our tests, it missed measured formation enthalpies by 0.08 eV per atom and volumes by 2% on average. Its competing phases and elements may have used any of our builds. Put on one zero, their energies agreed within 0.13 meV per atom in nine of ten, but about one magnetic run in fifty ended in another state."}, "notes": ["A learned potential took the relaxation's first steps, and DFT finished it. No distortion of lower symmetry was looked for, except any that an order of spins or orbitals brings, so the crystal may be unstable against one.", "The hull is built from a list of measured and predicted phases of these elements, in the same method. Most of those were relaxed by a learned potential and then loosely by DFT, which in a few left the potential's cell as it was.", "In our tests the cohesive energies of 22 transition metals missed by 0.4 eV per atom on average, and a compound carries its elements' errors in proportion.", "The states at the Fermi level are averaged over about 0.1 eV.", "A label such as Ni1 counts that element's sites, in the structure's order.", "The formation energy is relative to antiferromagnetic δ-Mn (lower in r²SCAN than its usual form), ferromagnetic fcc Ni and fcc Cu.", "Our list of phases has no other structure of this formula, so none was compared.", "r²SCAN can give a metal moments that are too large, or that the real one lacks, and can choose the wrong order."], "values": {"formation_energy_eV_per_atom": -0.03, "energy_above_hull_meV_per_atom": 38, "cohesive_energy_eV_per_atom": 4.44, "band_gap_eV": 0.0, "states_at_fermi_level_per_eV_per_atom": 0.68, "unenhanced_sommerfeld_coefficient_mJ_per_K2_per_mol_of_atoms": 1.61, "density_g_per_cm3": 9.06, "volume_Å3_per_atom": 10.85, "magnetic_order": "ferromagnetic", "kind_of_order_is_decided_in_this_method": true, "net_moment_μB_per_formula_unit": 8.93, "dimensions_of_bonding": 3, "is_polar": false, "nearest_neighbours_Å": {"Ni–Cu": 2.47, "Ni–Ni": 2.47, "Mn–Ni": 2.48}, "neighbours": {"Mn": "12 Ni (4 at 2.48 and 8 at 2.51 Å) [cuboctahedron]", "Ni1": "4 Mn at 2.48 Å and 8 Ni at 2.51 Å [cuboctahedron]", "Ni2": "4 Cu at 2.47 Å and 8 Ni at 2.48 Å [cuboctahedron]", "Ni3": "8 Ni (4 at 2.47 and 4 at 2.48 Å) and 4 Cu at 2.48 Å [cuboctahedron]", "Ni4": "8 Ni (2 at 2.47, 4 at 2.48 and 2 at 2.51 Å), 2 Cu at 2.48 Å and 2 Mn at 2.51 Å [cuboctahedron]", "Cu": "12 Ni (4 at 2.47 and 8 at 2.48 Å) [cuboctahedron]"}, "shortest_distances_of_other_pairs_Å": {"Cu–Cu": 3.47, "Mn–Mn": 3.51, "Mn–Cu": 3.54}, "lowest_mixture_of_other_formulas": [{"formula": "Ni", "share_of_atoms": 0.5}, {"formula": "MnNi3", "space_group": "Pm-3m", "share_of_atoms": 0.333, "formation_energy_eV_per_atom": -0.203, "structure_is_from": "the Materials Project"}, {"formula": "Cu", "share_of_atoms": 0.167}], "energy_above_that_mixture_meV_per_atom": 38}, "structure": {"cell": {"a": 3.514, "c": 10.547}, "sites": [["Mn", "1a", 0, 0, 0], ["Ni", "1c", 0.5, 0.5, 0], ["Ni", "2e", 0, 0.5, 0.5], ["Ni", "2h", 0.5, 0.5, 0.3345], ["Ni", "4i", 0, 0.5, 0.1698], ["Cu", "2g", 0, 0, 0.3357]], "relaxed_in": "r²SCAN", "before_relaxation": {"source": "a calculated one from the Alexandria database", "space_group": "P4/mmm", "cell": {"a": 3.546, "c": 10.664}, "sites": [["Mn", "1a", 0, 0, 0], ["Ni", "1c", 0.5, 0.5, 0], ["Ni", "2e", 0, 0.5, 0.5], ["Ni", "2h", 0.5, 0.5, 0.3338], ["Ni", "4i", 0, 0.5, 0.1679], ["Cu", "2g", 0, 0, 0.3349]]}}, "notes_on_the_results": {"notes": ["The relaxed crystal is itself among the listed phases, one from Alexandria."]}, "run_times": {"relaxation_and_ground_state": ["The learned potential PET-OMat, first guess at the structure, which DFT may not use (12 atoms): 7 s on 4 vCPUs (AMD EPYC).", "r²SCAN single point, 7 runs (12 atoms, spin-polarised): from 10 s (100 k-points) to 37 s (512 k-points, light settings) on 4 vCPUs, summing to 2.6 min.", "r²SCAN single point, 7 runs (spin-polarised): from 9 s (12 atoms, 726 k-points) to 85 s (24 atoms, 392 k-points) on 16 vCPUs, summing to 5.0 min.", "r²SCAN relaxation, 2 runs (spin-polarised): 19 s (12 atoms, 288 k-points, 4 steps) and 46 s (24 atoms, 144 k-points, 5 steps) on 16 vCPUs.", "r²SCAN single point, 2 runs (spin-polarised, light settings): 35 s (24 atoms, 200 k-points) and 4.0 min (48 atoms, 128 k-points) on 16 vCPUs.", "r²SCAN single point with band energies (12 atoms, 726 k-points, bands at 164 k-points, spin-polarised): 41 s on 16 vCPUs (Intel Xeon).", "Together these used 3.2 vCPU-hours."]}}